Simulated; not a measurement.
{"formula": "Ba3Fe2Ga2Al2O12", "space_group": "P2_1", "property": "orbital make-up of the electronic states", "method": {"name": "r²SCAN+U (U = 2.5 eV on Fe), with Löwdin's projections of the states", "program": "our DFT code", "known_error": "In our tests on eleven compounds of Cr to Ni, VASP's U, which acts on other orbitals than our DFT code's, gave the d states 1 to 9 points more of the valence edge, in one made the lowest empty state another band's, and moved the d states' centre up by up to 0.4 eV and the anion's p down by up to 0.6 in the five where those were compared, while another choice of orbitals often changes a share by 10 to 60% of itself."}, "notes": ["Our DFT code projects the states on free atoms' orbitals, made orthogonal by Löwdin's method, and our own script averages over energy, so counts and shares are approximate.", "A shell's centre is the mean energy of the middle 80% of its filled states, over all its element's atoms, and its marks are the means around their 10% and 90% points. Its count includes its share of the bonds, so a formally empty shell has one too.", "What a shell has below the lowest energy that is counted, as in the 2s bands of N, O and F, is left out, so its count can be short.", "Energies are from the valence-band top, and states are counted down to −12 eV, or −17 for Ba 5p and Ga 4s. A shell may have gaps between its marks, so its centre is a mean and needn't be a level. Weight in a distant band can pull a mark far out, and the centre too.", "The U lowers the filled states of the shell that it acts on and raises the empty ones, so these figures depend on its size.", "The shares of the highest filled and the lowest empty state are means over any states that are degenerate with them. Those within 0.3 eV can differ, since a flatter band nearby can outweigh that state.", "The rest of the states lies in shells that aren't named, such as most elements' outer s, or in no orbital, as between the atoms. Most metals' empty p shells aren't projected on, so their neighbours' counts and shares take in part of that weight.", "The empty d shell of Ba is projected on for the shares, and not for the counts.", "The d shell of Ba is wide enough to take in part of the neighbours' states, so its weight in the filled states can be too high.", "These states are calculated without spin–orbit coupling, which would split Ba 5p.", "The remaining notes are on the crystal's structure and ground state.", "In our tests on oxides, the gap in r²SCAN with a U missed measured ones by 0.5 eV on average, and was about as often too wide as too narrow.", "r²SCAN+U can choose the wrong magnetic order, or give one to a crystal that really has none."], "caution": "The crystal's structure or ground state is in some doubt; see the notes after the results.", "structure": {"cell": {"a": 9.274, "b": 8.824, "c": 9.251, "beta": 119.59}, "sites": [["Ba", "2a", 0.0004, 0.0139, 0.0009], ["Ba", "2a", 0.3315, 0.9879, 0.6595], ["Ba", "2a", 0.3364, 0.5, 0.672], ["Fe", "2a", 0.3403, 0.199, 0.0146], ["Fe", "2a", 0.3303, 0.6936, 0.3422], ["Ga", "2a", 0.0159, 0.304, 0.6768], ["Ga", "2a", 0.3261, 0.7979, 0.006], ["Al", "2a", 0.0106, 0.6948, 0.6728], ["Al", "2a", 0.3127, 0.301, 0.333], ["O", "2a", 0.0749, 0.5051, 0.7163], ["O", "2a", 0.0907, 0.763, 0.5471], ["O", "2a", 0.1018, 0.781, 0.87], ["O", "2a", 0.118, 0.7799, 0.2304], ["O", "2a", 0.2061, 0.2007, 0.4154], ["O", "2a", 0.218, 0.2077, 0.7821], ["O", "2a", 0.2282, 0.283, 0.1163], ["O", "2a", 0.3534, 0.9959, 0.0789], ["O", "2a", 0.2838, 0.4923, 0.3654], ["O", "2a", 0.422, 0.6903, 0.2015], ["O", "2a", 0.4366, 0.7604, 0.8904], ["O", "2a", 0.4729, 0.7591, 0.5611]], "relaxed_in": "r²SCAN+U (U = 2.5 eV on Fe)", "starting_structure": "a calculated one from the Materials Project"}, "values": {"filled_shells": {"Ba 5p": {"electrons_per_atom": 5.9, "centre_eV": -10.6, "lower_mark_eV": -10.7, "upper_mark_eV": -9.9}, "Fe 3d": {"electrons_per_atom": 5.7, "centre_eV": -4.71, "lower_mark_eV": -6.2, "upper_mark_eV": -0.9}, "Ga 4s": {"electrons_per_atom": 0.5, "centre_eV": -5.45, "lower_mark_eV": -6.4, "upper_mark_eV": -3.6}, "Ga 4p": {"electrons_per_atom": 0.8, "centre_eV": -3.16, "lower_mark_eV": -5.5, "upper_mark_eV": -1.6}, "Al 3p": {"electrons_per_atom": 0.7, "centre_eV": -2.98, "lower_mark_eV": -5.8, "upper_mark_eV": -1.5}, "O 2p": {"electrons_per_atom": 5.2, "centre_eV": -1.97, "lower_mark_eV": -4.6, "upper_mark_eV": -0.5}}, "shares_within_0.3_eV_of_the_valence_band_top_percent": {"O 2p": 81, "Fe 3d": 14, "Ba 5d": 1, "the rest": 3}, "shares_within_0.3_eV_of_the_conduction_band_bottom_percent": {"Fe 3d": 82, "O 2p": 12, "Ba 5d": 2, "Ga 4p": 1, "Ga 4s": 1, "the rest": 3}, "shares_of_the_highest_filled_state_percent": {"O 2p": 83, "Fe 3d": 13, "Ba 5d": 1, "the rest": 3}, "shares_of_the_lowest_empty_state_percent": {"Fe 3d": 85, "O 2p": 10, "Ba 5d": 2, "Al 3p": 1, "Ga 4s": 1, "the rest": 2}}, "ground_state": {"method": "r²SCAN+U", "program": "our DFT code", "energy_above_hull_meV_per_atom": 32, "magnetic_order": "antiferromagnetic"}, "notes_on_the_results": {"notes": ["The highest energy at which Ba 5p holds most of the states is −10.33 eV, and the next band begins 3.85 eV above that.", "The remaining notes are on the crystal's structure and ground state.", "The crystal's relaxation moved far from the starting structure."]}, "run_times": {"this_property": ["Our DFT code, r²SCAN+U single point with density of states, 2 runs (42 atoms, 3×3×3 k-mesh, 7×7×7 k-mesh for the density of states, spin-polarised): 16 to 17 min each on 16 vCPUs (AMD EPYC).", "Of these, the runs added for the analysis of the shells (methods run: r²SCAN+U) used 4.5 vCPU-hours.", "Of these, the runs added for the analysis of the band edges (methods run: r²SCAN+U) used 4.3 vCPU-hours.", "A calculation may also rest on runs that weren't added for it."]}}